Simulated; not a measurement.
{"series": "Guests put into the same voids of amorphous Ti₃₈B₂₅N₃₇, in which only the guest changes", "guest": "Be", "host": "amorphous Ti₃₈B₂₅N₃₇", "what": "One extra Be atom, put in turn into each cell's roomiest void and the roomiest that lies 4.5 Å or more from that, and the lowest way that was found out of the place in which it comes to rest. That can be the site of a host atom, which it has pushed away. These are single hops, often uphill or with neighbours moving too, and not a path across the film.", "method": "Plane-wave PAW DFT in our DFT code, in neutral cells at the host's own lattice, with a Gaussian smearing of 0.1 eV and no vibrational terms. r²SCAN relaxed the atoms to about 0.025 eV/Å, and ran climbing-image elastic bands to 0.06, at the one k-point (¼, ¼, ¼) and without the program's default test that a top has only one unstable direction. Its energies are single points with a search for lower electronic states, on a shifted 2×2×2 mesh, with a smooth cutoff centred on 510 eV, and are extrapolated to no smearing. PBEsol and RPBE have the same structures, scaled to the host's volume in that functional, with no relaxation or search of their own, so a very low barrier can come out negative. They start from r²SCAN's state, or for a foreign guest from V to Ni afresh, with a moment on it.", "search": "The learned potential PET-MAD-S 1.6 let the guest fall, up to six times, to any lower state that it found within 2 Å or behind a barrier under 0.3 eV. It then pulled it in up to 16 directions until it rested in a well 2 Å or more away, and relaxed up to six of those paths. r²SCAN ran up to four of the lowest. From r²SCAN's start, another learned potential then made bands to up to 32 points around the guest, and r²SCAN ran up to three of the lowest. Where r²SCAN met a lower start, both searches proposed again from there, for up to six rounds in all. r²SCAN's lowest band from the last start that moves the guest 1.8 Å or more is given, with any that ends in a well preferred.", "definitions": "The solution energy is the cell's with the guest, less the host's and that of an atom of the guest's element. Where the host relaxed to a lower state once the guest was taken out, that state is the reference (host_settled_by_eV). The barrier is the path's top over its start, and the top over the element is the sum of those two. Any settling of the glass along the path counts in its top and end. An element's reference is its crystal, relaxed in each functional: hexagonal close-packed Be. A rate is (kT/h) exp(−barrier/kT), with that prefactor assumed, for a guest that is already at the start. It ignores the hop back, and so is no rate of diffusion. Neighbours lie within 0.45 Å of the sum of the two covalent radii. Charges and volumes are Bader's, and are null where the program warned of unstable basins at or beside the guest, and for Be, whose charges proved erratic. Moments are Hirshfeld's, and in a host that is otherwise no magnet a small one on the cell alone may be an artefact. atoms_near lists those within 3.6 Å of the guest, by their x, y and z from it in Å. band is at the one k-point, and gives each image's distance of the guest from its start in Å, and its energy in eV. Of the other bands, an unfinished one was usually stopped as too high, so its top is no saddle, and one to no well ends under 0.05 eV below its top. band's_warnings are the program's own codes. estimated_change_at_a_relaxed_volume_eV comes from the pressures and the bulk modulus, and isn't included in any value.", "lab_check": "This missed its check. It rests on three loose measurements of Cu's activation energy, with a mark of 25% on average. The last probably includes the energy of solution, and our mean top over the element is 58% under it. We found no value that we could use for amorphous Ta–N, Ta–Si–N, Ti–Si–N, W–N or a carbide. In 32 scored cases in metallic glasses the same barrier was on average 53% off, and too low in all. So these single hops' barriers and rates shouldn't be taken for those of long-range diffusion. No solution energy was checked.", "known_errors": "Sites differ, so in nitrides and carbides a case's mean solution energy has a standard error of about 0.24 eV (34% of its typical size), and its mean barrier one of 0.23 eV (18%). In other hosts those are 0.16 eV (26%) and 0.18 eV (16%). A missed path leaves a barrier too high, and a missed site leaves a solution energy too high and usually its barrier too low. A settling of the glass that no run exposed counts as binding, and leaves a solution energy too low. The later rounds of the search lowered the first round's top by over 0.1 eV in 161 of 791 voids. In 5% of hops the motion across the top is chiefly the host's, so the barrier of the guest's own step may differ. In 15 cases, a search twice as hard from another seed moved 90 solution energies by a mean of 0.24 eV (31% of their mean size): 22 down and 14 up by over 0.1 eV, and at worst by 2.0. It moved 88 barriers by a mean of 0.29 eV (22% of their mean size): 22 down and 24 up by over 0.1 eV, and at worst by 2.5. It moved those 15 cases' mean barriers by a mean of 0.16 eV (12% of their mean size). Going from the one k-point to the mesh moved 1309 barriers of voids and vacancies by a mean of 0.05 eV (5% of their mean size), and a 3×3×3 mesh then moved 16 voids' barriers by a mean of 0.02 eV (1% of their mean size). VASP's r²SCAN, on the same structures, differed from 23 barriers by a mean of 0.005 eV (0.5% of their mean size). The test of a top's order left 13 voids' barriers unchanged, 12 of them in metallic glasses. Three more, in trial cells of nitrides, gave no comparison, as the repeat found a lower start. No larger cell was tried.", "the_host": {"cells": "3 periodic cells with no surface, chosen from four or five for a low energy and no strong Bragg peak, though so small a cell can be partly ordered or demixed. Learned potentials quenched them from the melt (NEP89, under 1 GPa, at about 7 and 8 K/ps; PET-MAD-S 1.6 at about 300 K/ps), with springs to keep hot anions from pairing. The learned PET-MAD-S 1.6 annealed each briefly and kept whichever of 400 or more local disturbances, swaps of unlike atoms among them, lowered it, and r²SCAN relaxed it to about zero stress. Such a glass can still settle further, and a deposited film can be more porous, less pure or crystalline.", "atoms_in_a_cell": {"B": 30, "N": 45, "Ti": 45}, "in_r²SCAN_without_spin": {"density_g_cm3": 4.27, "one_cell's_rough_bulk_modulus_GPa": 180, "states_at_the_Fermi_level_per_eV_and_atom": 0.31, "mean_Bader_charges_e": {"B": 0.27, "N": -1.88, "Ti": 1.7}}}, "over_the_voids": {"solution_energy_eV": {"count": 6, "mean": {"r²SCAN": -0.26, "PBEsol": -0.49, "RPBE": -0.16}, "r²SCAN's_range": [-1.12, 0.61], "r²SCAN's_standard_error": 0.24, "methods'_agreement_beyond_0.05_eV": {"on_each_member's_sign": {"agree": 5, "disagree": 1}, "on_each_pair's_order": {"agree": 14, "disagree": 0, "too_close_to_tell": 1}}}, "barrier_eV": {"count": 6, "mean": {"r²SCAN": 1.17, "PBEsol": 1.11, "RPBE": 1.07}, "r²SCAN's_range": [0.52, 2.68], "r²SCAN's_standard_error": 0.32, "methods'_agreement_beyond_0.05_eV": {"on_each_member's_sign": {"agree": 6, "disagree": 0}, "on_each_pair's_order": {"agree": 14, "disagree": 0, "too_close_to_tell": 1}}}, "top_over_the_element_eV": {"count": 6, "mean": {"r²SCAN": 0.9, "PBEsol": 0.62, "RPBE": 0.91}, "r²SCAN's_range": [0.58, 1.56], "r²SCAN's_standard_error": 0.15, "methods'_agreement_beyond_0.05_eV": {"on_each_member's_sign": {"agree": 6, "disagree": 0}, "on_each_pair's_order": {"agree": 12, "disagree": 1, "too_close_to_tell": 2}}}}, "voids": [{"cell": 1, "doubts": ["Some of these results are doubtful; see the notes after them."], "solution_energy_eV": {"r²SCAN": -0.42, "PBEsol": -0.69, "RPBE": -0.3}, "barrier_eV": {"r²SCAN": 1.0, "PBEsol": 0.88, "RPBE": 0.93}, "top_over_the_element_eV": {"r²SCAN": 0.58, "PBEsol": 0.19, "RPBE": 0.63}, "end_over_start_eV": {"r²SCAN": 0.99, "PBEsol": 0.83, "RPBE": 0.85}, "log10_of_the_hop's_rate_per_s": {"100 °C": {"r²SCAN": -0.7, "PBEsol": 1.0, "RPBE": 0.3, "spread": 1.7}, "400 °C": {"r²SCAN": 5.6, "PBEsol": 6.5, "RPBE": 6.2, "spread": 0.9}}, "in_r²SCAN": {"start's_distance_from_the_void_Å": 1.5, "at_the_start": {"neighbours": {"N": {"count": 3, "shortest_Å": 1.63, "mean_Å": 1.65}, "Ti": {"count": 5, "shortest_Å": 2.4, "mean_Å": 2.49}}, "charge_e": null, "moment_μB": 0.0, "cell's_moment_μB": 0.3, "atoms_near": "N 0.26 -1.25 1.02; N -0.80 1.31 0.58; N -0.38 -0.52 -1.55; Ti -1.79 0.90 -1.33; Ti 0.82 -2.08 -0.89; Ti -1.58 0.03 1.84; Ti 1.21 0.69 -2.16; Ti 0.62 2.55 0.14; B 0.28 -1.04 2.46; N 0.01 2.30 -1.90; N 2.38 -0.91 -1.59; B -2.94 -0.66 0.22; N -2.60 -1.76 1.14; N 2.28 2.27 1.30; Ti -0.96 -3.02 1.58"}, "host_atoms_displaced_over_1_Å_at_the_start": {}, "rise_in_the_cell's_pressure_on_insertion_GPa": 0.13, "estimated_change_at_a_relaxed_volume_eV": {"solution_energy": 0.0, "barrier": 0.0}, "at_the_top": {"neighbours": {"B": {"count": 1, "shortest_Å": 2.1, "mean_Å": 2.1}, "N": {"count": 2, "shortest_Å": 1.63, "mean_Å": 1.64}, "Ti": {"count": 3, "shortest_Å": 2.41, "mean_Å": 2.62}}, "charge_e": null, "moment_μB": 0.0, "atoms_near": "N -0.29 -1.61 0.01; N -1.30 0.96 -0.28; B -0.37 -1.45 1.47; Ti -2.23 -0.35 0.84; N 1.61 1.85 0.27; Ti -0.06 2.32 -0.91; B -0.54 -0.07 2.56; N 2.33 -1.27 0.87; Ti 0.08 -2.30 -1.88; N -1.04 -0.89 -2.69; Ti 2.96 0.55 0.72; Ti -2.22 0.54 -2.17; Ti 0.55 0.33 -3.17; Ti 1.60 -0.98 2.70; Ti 1.16 -2.98 0.82; N 1.73 -1.25 -2.58; Ti 1.17 2.27 2.31; N -0.64 1.93 -2.86"}, "moving_most_across_the_top": "the guest", "at_the_end": {"neighbours": {"B": {"count": 2, "shortest_Å": 2.03, "mean_Å": 2.12}, "N": {"count": 2, "shortest_Å": 1.68, "mean_Å": 1.74}, "Ti": {"count": 4, "shortest_Å": 2.4, "mean_Å": 2.6}}, "charge_e": null, "moment_μB": 0.0}, "jump_Å": 2.02, "neighbours_left_behind": 5, "other_atoms_that_moved_over_1_Å": [], "band": [[0.0, 0.0], [0.4, 0.32], [0.8, 0.78], [1.2, 1.0], [1.6, 0.91], [1.8, 0.93], [2.0, 0.95]], "band's_warnings": ["neb_end_point"], "other_bands'_tops_eV": ["1.07", "1.07", "1.19", "1.19"], "moved_with_spin": false, "rise_in_the_cell's_pressure_from_start_to_top_GPa": -0.13}, "notes_on_the_results": {"doubts": ["The end lies under 0.05 eV below the top, on the band or in the single points, so the guest may fall straight back."]}}, {"cell": 1, "solution_energy_eV": {"r²SCAN": 0.07, "PBEsol": -0.28, "RPBE": 0.14}, "barrier_eV": {"r²SCAN": 0.6, "PBEsol": 0.62, "RPBE": 0.6}, "top_over_the_element_eV": {"r²SCAN": 0.67, "PBEsol": 0.34, "RPBE": 0.74}, "end_over_start_eV": {"r²SCAN": -0.17, "PBEsol": -0.03, "RPBE": -0.12}, "log10_of_the_hop's_rate_per_s": {"100 °C": {"r²SCAN": 4.8, "PBEsol": 4.5, "RPBE": 4.7, "spread": 0.3}, "400 °C": {"r²SCAN": 8.6, "PBEsol": 8.5, "RPBE": 8.6, "spread": 0.1}}, "in_r²SCAN": {"start's_distance_from_the_void_Å": 0.5, "at_the_start": {"neighbours": {"B": {"count": 1, "shortest_Å": 2.12, "mean_Å": 2.12}, "N": {"count": 2, "shortest_Å": 1.7, "mean_Å": 1.71}, "Ti": {"count": 5, "shortest_Å": 2.45, "mean_Å": 2.76}}, "charge_e": null, "moment_μB": 0.0, "atoms_near": "N 0.91 0.53 1.33; N -1.52 -0.78 0.16; B 0.86 0.33 -1.91; B 1.18 -1.34 -1.51; Ti -1.07 -1.19 -1.86; Ti -0.62 -0.91 2.40; Ti 2.26 -1.06 1.33; Ti -0.05 2.20 1.82; N 2.27 -1.66 -0.58; B -2.69 -0.67 1.03; B 2.05 1.54 -1.48; Ti -0.21 2.33 -1.87; N 0.68 -2.26 1.87; Ti 0.46 -3.06 0.05; N -1.74 1.32 2.43; B -0.27 0.36 -3.32; Ti 2.71 1.72 1.10; N -0.93 3.30 0.23"}, "host_atoms_displaced_over_1_Å_at_the_start": {}, "rise_in_the_cell's_pressure_on_insertion_GPa": -0.45, "estimated_change_at_a_relaxed_volume_eV": {"solution_energy": 0.0, "barrier": 0.0}, "at_the_top": {"neighbours": {"N": {"count": 1, "shortest_Å": 1.6, "mean_Å": 1.6}, "Ti": {"count": 4, "shortest_Å": 2.48, "mean_Å": 2.65}}, "charge_e": null, "moment_μB": 0.0, "atoms_near": "N -0.74 -1.39 0.28; B 1.74 -0.28 -1.74; Ti -0.12 -1.77 -1.74; Ti 0.64 1.65 -1.80; B -1.21 2.25 -0.07; B -1.87 -1.28 1.22; Ti 0.78 1.70 1.94; N 2.01 0.02 1.90; N -0.84 0.72 2.59; Ti 0.43 -1.31 2.55; N -2.43 1.62 0.51; N -0.31 3.04 0.79; B 2.14 -1.92 -1.43; B 0.66 -0.25 -3.22; B 2.91 0.97 -1.32; B -1.61 -0.49 2.91; N -1.34 2.73 -1.53"}, "moving_most_across_the_top": "the guest", "at_the_end": {"neighbours": {"B": {"count": 2, "shortest_Å": 2.02, "mean_Å": 2.13}, "N": {"count": 2, "shortest_Å": 1.63, "mean_Å": 1.64}, "Ti": {"count": 3, "shortest_Å": 2.6, "mean_Å": 2.76}}, "charge_e": null, "moment_μB": 0.0}, "jump_Å": 2.09, "neighbours_left_behind": 5, "other_atoms_that_moved_over_1_Å": [], "band": [[0.0, 0.0], [0.1, 0.07], [0.5, 0.44], [1.1, 0.55], [1.4, 0.48], [1.8, 0.08], [2.1, -0.13]], "other_bands'_tops_eV": ["0.55", "0.55", "0.55", "0.55", "1.09 (unfinished)"], "moved_with_spin": false, "rise_in_the_cell's_pressure_from_start_to_top_GPa": 0.27}}, {"cell": 2, "solution_energy_eV": {"r²SCAN": 0.61, "PBEsol": 0.48, "RPBE": 0.79}, "barrier_eV": {"r²SCAN": 0.52, "PBEsol": 0.45, "RPBE": 0.41}, "top_over_the_element_eV": {"r²SCAN": 1.13, "PBEsol": 0.94, "RPBE": 1.2}, "end_over_start_eV": {"r²SCAN": -1.32, "PBEsol": -1.37, "RPBE": -1.4}, "log10_of_the_hop's_rate_per_s": {"100 °C": {"r²SCAN": 5.8, "PBEsol": 6.8, "RPBE": 7.3, "spread": 1.5}, "400 °C": {"r²SCAN": 9.2, "PBEsol": 9.8, "RPBE": 10.1, "spread": 0.9}}, "in_r²SCAN": {"start's_distance_from_the_void_Å": 0.6, "at_the_start": {"neighbours": {"N": {"count": 3, "shortest_Å": 1.68, "mean_Å": 1.71}, "Ti": {"count": 6, "shortest_Å": 2.51, "mean_Å": 2.72}}, "charge_e": null, "moment_μB": 0.0, "atoms_near": "N 1.39 -0.66 0.67; N -0.42 0.46 -1.60; N -1.36 -0.62 0.87; Ti -0.01 -2.29 1.02; B -1.01 -0.30 2.30; B -0.43 -0.83 -2.38; Ti -0.08 2.40 -1.01; Ti -2.27 -0.98 -0.95; N -0.28 0.93 2.56; Ti -2.34 1.17 0.86; Ti 1.14 2.03 1.72; Ti 2.20 -1.60 -1.09; N 1.80 2.33 -0.06; Ti 1.28 -0.51 2.77; N 0.81 -1.60 -2.58; Ti 3.20 0.78 0.14; N -1.45 2.93 0.70; N -1.45 -3.02 -0.40; N 2.83 0.10 -1.85; Ti 1.31 0.55 -3.09; N 1.53 -3.25 0.03"}, "host_atoms_displaced_over_1_Å_at_the_start": {"N": 1}, "rise_in_the_cell's_pressure_on_insertion_GPa": 0.29, "estimated_change_at_a_relaxed_volume_eV": {"solution_energy": 0.0, "barrier": 0.0}, "at_the_top": {"neighbours": {"N": {"count": 4, "shortest_Å": 1.7, "mean_Å": 1.78}, "Ti": {"count": 5, "shortest_Å": 2.37, "mean_Å": 2.56}}, "charge_e": null, "moment_μB": 0.0, "atoms_near": "N 1.26 -0.22 -1.13; N 0.41 -0.89 1.45; N 0.48 1.67 0.45; N -1.56 -0.08 -1.01; Ti 2.27 0.22 0.65; Ti -1.39 1.92 -0.49; Ti 0.06 1.25 2.28; Ti 1.27 -2.18 -0.78; B -1.54 -1.38 -1.78; Ti 0.13 -0.03 -2.75; B 0.65 2.87 -0.39; N -0.33 -2.16 -2.10; B 2.45 0.37 -1.77; B 0.50 2.59 -2.05; Ti -1.13 -2.79 1.59; N 2.99 -1.64 0.41; N -2.68 -1.39 1.66; N -1.49 0.32 3.13"}, "moving_most_across_the_top": "N, 1.8 Å from the guest", "at_the_end": {"neighbours": {"B": {"count": 1, "shortest_Å": 1.88, "mean_Å": 1.88}, "N": {"count": 3, "shortest_Å": 1.64, "mean_Å": 1.71}, "Ti": {"count": 3, "shortest_Å": 2.5, "mean_Å": 2.56}}, "charge_e": null, "moment_μB": 0.0}, "jump_Å": 4.73, "neighbours_left_behind": 9, "other_atoms_that_moved_over_1_Å": ["N 1.3"], "band": [[0.0, 0.0], [0.7, 0.41], [1.2, 0.31], [1.4, 0.54], [1.7, -0.13], [1.8, -0.03], [2.2, 0.37], [3.1, -0.01], [3.7, 0.14], [4.4, 0.03], [4.7, -1.41]], "other_bands'_tops_eV": ["0.65", "0.90 (unfinished)", "1.09 (unfinished)", "1.38 (unfinished)", "1.88 (unfinished)"], "moved_with_spin": false, "rise_in_the_cell's_pressure_from_start_to_top_GPa": 0.21}}, {"cell": 2, "solution_energy_eV": {"r²SCAN": -0.44, "PBEsol": -0.69, "RPBE": -0.41}, "barrier_eV": {"r²SCAN": 1.17, "PBEsol": 1.18, "RPBE": 1.1}, "top_over_the_element_eV": {"r²SCAN": 0.73, "PBEsol": 0.49, "RPBE": 0.69}, "end_over_start_eV": {"r²SCAN": 0.85, "PBEsol": 0.79, "RPBE": 0.72}, "log10_of_the_hop's_rate_per_s": {"100 °C": {"r²SCAN": -2.9, "PBEsol": -3.0, "RPBE": -2.0, "spread": 1.0}, "400 °C": {"r²SCAN": 4.4, "PBEsol": 4.3, "RPBE": 4.9, "spread": 0.6}}, "in_r²SCAN": {"start's_distance_from_the_void_Å": 1.0, "at_the_start": {"neighbours": {"B": {"count": 2, "shortest_Å": 2.16, "mean_Å": 2.16}, "N": {"count": 2, "shortest_Å": 1.7, "mean_Å": 1.72}, "Ti": {"count": 4, "shortest_Å": 2.45, "mean_Å": 2.54}}, "charge_e": null, "moment_μB": 0.0, "atoms_near": "N 1.58 0.23 0.60; N -1.20 0.73 1.01; B -0.59 -2.05 0.30; B -0.70 0.27 -2.04; Ti 1.67 -1.78 0.12; Ti -2.41 -0.05 -0.47; Ti 0.50 1.29 2.09; B -1.40 -0.28 2.12; N -1.21 1.59 -1.67; B -0.48 -1.72 1.95; B 2.15 1.65 0.17; Ti -0.48 -1.89 -1.93; Ti 1.83 0.16 -2.54; N 1.63 -1.85 -1.98; N 1.24 2.86 0.66; B -2.12 -2.37 -0.37; N 2.47 1.63 -1.30"}, "host_atoms_displaced_over_1_Å_at_the_start": {}, "rise_in_the_cell's_pressure_on_insertion_GPa": 0.47, "estimated_change_at_a_relaxed_volume_eV": {"solution_energy": -0.01, "barrier": -0.02}, "at_the_top": {"neighbours": {"B": {"count": 1, "shortest_Å": 1.92, "mean_Å": 1.92}, "N": {"count": 2, "shortest_Å": 1.62, "mean_Å": 1.64}, "Ti": {"count": 3, "shortest_Å": 2.31, "mean_Å": 2.53}}, "charge_e": null, "moment_μB": 0.0, "atoms_near": "N 1.62 0.09 0.09; N -1.63 0.13 -0.25; B -1.24 -1.23 -0.79; B 1.62 0.19 1.61; Ti 1.27 -1.45 -1.27; Ti -1.24 2.13 0.08; N 0.71 1.39 2.12; B 0.74 0.55 -2.61; N 1.25 -1.25 2.15; Ti -1.48 0.39 -2.34; B 0.11 2.00 -2.08; Ti 2.33 1.50 -1.29; B -0.82 -1.88 -2.38; N -1.90 -0.56 2.50; Ti -2.78 -1.45 0.91; Ti -0.07 -0.29 3.34; B 0.61 3.24 -1.02; B 0.24 -0.90 -3.34; N 1.01 -3.35 -0.57; Ti 3.24 -1.24 0.91"}, "moving_most_across_the_top": "the guest", "at_the_end": {"neighbours": {"B": {"count": 3, "shortest_Å": 2.06, "mean_Å": 2.12}, "N": {"count": 2, "shortest_Å": 1.63, "mean_Å": 1.7}, "Ti": {"count": 4, "shortest_Å": 2.33, "mean_Å": 2.44}}, "charge_e": null, "moment_μB": 0.0}, "jump_Å": 2.85, "neighbours_left_behind": 7, "other_atoms_that_moved_over_1_Å": [], "band": [[0.0, 0.0], [0.5, 0.04], [1.0, 0.76], [1.5, 0.92], [2.1, 1.18], [2.5, 1.02], [2.9, 0.86]], "other_bands'_tops_eV": ["1.18", "1.57", "1.17 (to no well)", "1.57 (unfinished)", "1.74 (unfinished)"], "moved_with_spin": false, "rise_in_the_cell's_pressure_from_start_to_top_GPa": 0.51}}, {"cell": 3, "solution_energy_eV": {"r²SCAN": -1.12, "PBEsol": -1.28, "RPBE": -1.01}, "barrier_eV": {"r²SCAN": 2.68, "PBEsol": 2.54, "RPBE": 2.4}, "top_over_the_element_eV": {"r²SCAN": 1.56, "PBEsol": 1.27, "RPBE": 1.39}, "end_over_start_eV": {"r²SCAN": 2.4, "PBEsol": 2.37, "RPBE": 2.09}, "log10_of_the_hop's_rate_per_s": {"100 °C": {"r²SCAN": -23.3, "PBEsol": -21.5, "RPBE": -19.5, "spread": 3.8}, "400 °C": {"r²SCAN": -6.9, "PBEsol": -5.9, "RPBE": -4.8, "spread": 2.1}}, "in_r²SCAN": {"start's_distance_from_the_void_Å": 1.4, "at_the_start": {"neighbours": {"B": {"count": 1, "shortest_Å": 2.21, "mean_Å": 2.21}, "N": {"count": 4, "shortest_Å": 1.69, "mean_Å": 1.75}, "Ti": {"count": 4, "shortest_Å": 2.28, "mean_Å": 2.65}}, "charge_e": null, "moment_μB": 0.0, "atoms_near": "N -0.30 -1.67 -0.04; N -0.86 1.50 -0.27; N 0.43 0.09 1.72; N 1.41 0.80 -0.78; B -1.38 0.86 -1.50; Ti 0.90 1.88 0.93; Ti -0.85 -1.52 -1.92; B 0.78 -2.58 -0.44; B -0.61 -0.08 2.68; Ti 0.34 -2.05 1.88; Ti 2.90 -0.12 0.02; Ti 1.11 0.59 -2.75; N 0.99 -1.40 -2.79; B -1.90 -1.30 2.41; Ti -2.69 2.13 0.36; Ti -0.31 3.01 -1.76; Ti -2.03 -2.87 0.59; N 3.02 0.68 1.79"}, "host_atoms_displaced_over_1_Å_at_the_start": {}, "rise_in_the_cell's_pressure_on_insertion_GPa": 0.64, "estimated_change_at_a_relaxed_volume_eV": {"solution_energy": -0.01, "barrier": -0.04}, "at_the_top": {"neighbours": {"B": {"count": 3, "shortest_Å": 1.83, "mean_Å": 1.97}, "N": {"count": 1, "shortest_Å": 1.99, "mean_Å": 1.99}, "Ti": {"count": 4, "shortest_Å": 2.24, "mean_Å": 2.53}}, "charge_e": null, "moment_μB": 0.0, "cell's_moment_μB": 0.4, "atoms_near": "B 0.78 0.87 1.41; B -1.83 0.04 -0.46; N 1.26 -0.50 -1.46; B 0.16 -1.78 1.26; Ti -0.46 -1.89 -1.11; B -0.29 -0.25 2.24; Ti 2.11 -1.02 0.29; Ti -1.38 1.83 1.18; N -2.09 1.43 -0.98; N 2.19 0.94 1.48; N -2.59 -1.28 -0.63; Ti -2.21 -1.25 1.51; N 0.72 2.54 -1.87; N -1.01 -1.10 -2.96; B -0.94 -3.09 0.94; B 2.34 -1.41 -1.97; N -0.18 3.31 0.63; Ti -1.84 0.77 -2.91; Ti 0.84 -0.38 -3.42; B 1.64 -2.30 2.15"}, "moving_most_across_the_top": "the guest", "at_the_end": {"neighbours": {"B": {"count": 4, "shortest_Å": 1.8, "mean_Å": 1.85}, "Ti": {"count": 4, "shortest_Å": 2.28, "mean_Å": 2.42}}, "charge_e": null, "moment_μB": 0.0}, "jump_Å": 3.14, "neighbours_left_behind": 8, "other_atoms_that_moved_over_1_Å": ["B 1.6", "N 1.5", "Ti 1.1"], "band": [[0.0, 0.0], [0.5, 0.1], [1.0, 0.28], [1.2, 0.83], [1.3, 0.29], [1.3, 0.71], [1.3, 1.84], [1.4, 1.79], [1.9, 2.25], [2.6, 2.58], [3.1, 2.32]], "other_bands'_tops_eV": ["2.34 (to no well)", "2.34 (to no well)", "2.85 (unfinished)", "2.85 (unfinished)", "2.96 (unfinished)"], "moved_with_spin": false, "rise_in_the_cell's_pressure_from_start_to_top_GPa": 0.8}}, {"cell": 3, "solution_energy_eV": {"r²SCAN": -0.28, "PBEsol": -0.48, "RPBE": -0.18}, "barrier_eV": {"r²SCAN": 1.02, "PBEsol": 1.0, "RPBE": 0.97}, "top_over_the_element_eV": {"r²SCAN": 0.74, "PBEsol": 0.51, "RPBE": 0.78}, "end_over_start_eV": {"r²SCAN": 0.63, "PBEsol": 0.54, "RPBE": 0.56}, "log10_of_the_hop's_rate_per_s": {"100 °C": {"r²SCAN": -0.9, "PBEsol": -0.6, "RPBE": -0.2, "spread": 0.7}, "400 °C": {"r²SCAN": 5.5, "PBEsol": 5.7, "RPBE": 5.9, "spread": 0.4}}, "host_settled_by_eV": {"r²SCAN": 0.17}, "in_r²SCAN": {"start's_distance_from_the_void_Å": 1.8, "at_the_start": {"neighbours": {"B": {"count": 1, "shortest_Å": 1.92, "mean_Å": 1.92}, "N": {"count": 4, "shortest_Å": 1.58, "mean_Å": 1.76}, "Ti": {"count": 4, "shortest_Å": 2.46, "mean_Å": 2.6}}, "charge_e": null, "moment_μB": 0.0, "atoms_near": "N 1.36 -0.42 -0.70; N -1.46 -0.80 0.19; N 0.52 0.87 1.42; B -0.63 1.64 0.76; N -0.57 1.83 -0.65; B -1.08 -2.03 -0.53; Ti 1.04 1.25 -1.85; Ti -0.88 -0.39 2.35; Ti 2.36 -0.37 1.03; Ti -2.10 -0.50 -1.78; B 1.85 -1.28 -1.74; N -1.78 1.68 1.68; N -0.73 0.42 -3.00; N -0.66 -3.26 0.01; Ti -3.20 0.54 0.81; B -0.93 -2.22 -2.35; N 1.96 2.74 -0.82; N -0.68 -2.42 2.57"}, "host_atoms_displaced_over_1_Å_at_the_start": {"Ti": 1}, "rise_in_the_cell's_pressure_on_insertion_GPa": 0.47, "estimated_change_at_a_relaxed_volume_eV": {"solution_energy": 0.0, "barrier": 0.0}, "at_the_top": {"neighbours": {"B": {"count": 3, "shortest_Å": 1.93, "mean_Å": 2.09}, "N": {"count": 2, "shortest_Å": 1.64, "mean_Å": 1.69}, "Ti": {"count": 2, "shortest_Å": 2.62, "mean_Å": 2.68}}, "charge_e": null, "moment_μB": 0.0, "atoms_near": "N 1.17 1.14 0.02; N -0.69 -1.42 0.73; B -1.81 -0.49 0.47; B -0.89 -0.55 -1.87; N -1.75 0.84 1.01; B 1.88 0.43 -1.06; N 1.77 -1.03 -0.99; Ti -2.11 1.10 -1.09; Ti 1.36 -2.35 0.38; B -0.50 -1.73 2.19; B -0.68 0.74 -2.92; N -0.64 -1.88 -2.37; Ti 2.21 1.35 1.71; Ti 0.92 2.82 -1.07; Ti -1.89 -2.41 -0.87; N -0.77 2.09 -2.31; Ti 1.27 -0.75 -2.97; Ti -0.87 1.36 2.92; N -0.71 -0.71 3.27; N 0.55 2.64 2.11; B -0.61 3.18 1.35; N 0.66 -2.69 2.28"}, "moving_most_across_the_top": "the guest", "at_the_end": {"neighbours": {"B": {"count": 3, "shortest_Å": 1.92, "mean_Å": 1.97}, "N": {"count": 3, "shortest_Å": 1.66, "mean_Å": 1.72}, "Ti": {"count": 2, "shortest_Å": 2.45, "mean_Å": 2.65}}, "charge_e": null, "moment_μB": 0.0}, "jump_Å": 2.19, "neighbours_left_behind": 8, "other_atoms_that_moved_over_1_Å": [], "band": [[0.0, 0.0], [0.5, 0.53], [1.2, 0.92], [1.4, 0.79], [1.8, 1.01], [2.1, 0.77], [2.2, 0.62]], "other_bands'_tops_eV": ["1.01", "1.31", "1.73 (unfinished)", "1.76 (unfinished)"], "proposed_paths_that_gave_no_band": 1, "moved_with_spin": false, "rise_in_the_cell's_pressure_from_start_to_top_GPa": -0.13}}], "run_times": ["a search for paths on the learned potential PET-MAD-S 1.6 (121 atoms): 3,307 s on 16 vCPUs (AMD EPYC).", "r²SCAN relaxations and elastic bands in our DFT code, for a guest in a void, 13 runs (121 atoms): 32 to 81 s each on one H100.", "searches for saddles and their ends with a learned potential, and not DFT, 6 runs (121 atoms): 90 to 143 s each on one shared H100.", "searches for lower electronic states, and single points in r²SCAN, PBEsol and RPBE, in our DFT code, 8 runs (120 to 121 atoms): 36 to 119 s each on one H100.", "a search for paths on the learned potential PET-MAD-S 1.6 (121 atoms): 2,432 s on 4 vCPUs (AMD EPYC).", "r²SCAN relaxation of an element's crystal in our DFT code (2 atoms): 7 s on 8 vCPUs (AMD EPYC).", "PBEsol relaxation of an element's crystal in our DFT code (2 atoms): 6 s on 8 vCPUs (AMD EPYC).", "RPBE relaxation of an element's crystal in our DFT code (2 atoms): 6 s on 8 vCPUs (AMD EPYC).", "searches for lower electronic states, and single points in r²SCAN, PBEsol and RPBE, in our DFT code, 2 runs (120 atoms): 26 to 29 s each on one H200."]}